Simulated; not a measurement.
{"material": "amorphous SiO₂/largely crystalline HfO₂ with an oxide layer of C, at 10.9×10¹⁴ cations/cm²", "family": "thinner and thicker dipole layers between amorphous silica and largely crystalline hafnia", "design": {"dopant": "C", "codopant": null, "share": 50, "cations": 12}, "added_cations_1e14_per_cm2": {"C": 10.88}, "method": "Learned potentials made this structure. NEP89 quenched the two films, and PET-MAD relaxed them, and then, with every mass set to 25 u, melted the middle of the stack at 5000 K, held it at 3200 K for 4.5 ps, cooled it to 1400 K in 9 ps and then to 100 K, and relaxed it. r²SCAN at 500 eV (PAW, Γ point, dipole correction) then relaxed it for up to 12 steps, towards 0.12 eV/Å. Atoms tagged 0 stayed where the potentials put them, and those tagged 2 moved as one body. The undoped stacks' and crystalline oxides' values were calculated beforehand in the DFT code, with the same PAW files. A threshold shift is the vacuum step of a blank, which is the same stack with a layer of HfO₂, less this stack's. In trials with C alone, at eight cations a cell, no chain of bonds joined the silica to the hafnia in 12 of 16 cells. The shift of such a cell is that of two separate faces with the oxide between them, and not of a bonded gate stack. About half of the carbon was free CO₂. The blank's layer has as many cations as this one. What HSE06 adds to the blank is taken from a blank with eight. No cell was tested for whether bonds still join the silica to the hafnia.", "check_against_measurements": "At this dose the method failed its check. With La, Al and Y, mean shifts from the blank were 0.37 V off, where predicting no shift gives 0.29, though the three came out in the measured order. From the stack with no layer, which wasn't the check's zero, they were 0.20 V off. The measured values were interpolated or scaled from other doses, and the other elements and quantities are unchecked at this one. No measured shift was compared for C.", "limits": "There is no silicon channel, gate metal or fixed charge, and the layer was put at the interface by hand. The potentials have no explicit long-range electrostatics. PET-MAD's energies favour large dipoles more than r²SCAN's do, so it probably exaggerates differences between layers. The slab's free faces can set its gap. The melt's height is fixed by an assumed volume for each oxide, which the added thickness mostly repeats.", "note": "This is one small glass. Its step scatters from glass to glass by 0.6 to 1.2 V, depending on the layer, so only the mean of many is a prediction. A state's shares are as the DFT code divides it among the atoms, and another division would give other shares.", "zero_of_the_shifts": "The blank only adds HfO₂ to HfO₂, which should shift nothing, yet its vacuum step lies 0.41 ± 0.05 V from that of the stack with no layer, for an unknown cause. So the zero of these shifts is unsure by about that much, and those from the blank were mostly more negative than the measured ones.", "r2SCAN": {"vacuum_step_hafnia_less_silica_eV": 0.653, "slab_gap_eV": 3.427, "highest_filled_state_shares": {"O": 0.95, "Si": 0.0, "Hf": 0.05, "C": 0.0}, "lowest_empty_state_shares": {"O": 0.71, "Si": 0.27, "Hf": 0.0, "C": 0.02}, "threshold_shift_V": -2.592, "largest_force_left_eV_per_angstrom": 0.828, "dopants": {"C": {"effective_coordination_number": 1.92, "oxygen_bond_angstrom": 1.159, "share_of_its_oxygens_on_Si": 0.0, "share_of_its_oxygens_on_Hf": 0.17}}, "Si_O_Si_bridges": 48, "oxygens_on_one_Si": 0, "O_O_bonds": 1}, "structure_from_the_learned_potentials": {"cell_angstrom": [10.5, 10.5, 32.0], "elements": "O O Si O O O O Si O O O Si O O O Si O Si Si O O O O O O O Si O Si Si O O O Si O O Si O Si O Si O O O O Si O O Si O Si O O O O Si O O Si O O Si Si O O Si Si O Si Si O O O Hf O Hf O Hf Hf Hf Hf Hf O O O O O Hf O O O O O O O Hf O Hf O Hf O Hf O O Hf O Hf O Hf O O O Hf O O O O Hf O O O O O Hf O Hf Hf O O O Hf O Hf O O O O Hf O Hf O O O O O O O O O C O C C O O O C O O O O C O O O C O O O C O C C O O O C C C O", "tags": "011101100111100111110100110110010101000001100110000011000111101100001101111222121222221211121211222122211122121111222122121211211211111122222121111111111111111111111111111111111111", "positions_angstrom": [[8.967, 6.445, 8.16], [9.978, 10.329, 12.61], [1.349, 3.393, 11.925], [5.046, 6.765, 9.723], [9.405, 0.626, 8.046], [8.593, 6.145, 12.404], [9.189, 4.836, 10.239], [9.169, 3.607, 6.291], [5.308, 5.463, 5.332], [5.541, 3.034, 12.845], [7.915, 8.817, 12.553], [7.656, 7.367, 11.873], [3.734, 7.898, 11.682], [7.286, 8.563, 7.924], [1.901, 3.538, 7.573], [0.778, 0.348, 11.8], [8.418, 10.484, 10.51], [2.023, 4.342, 8.971], [9.634, 10.33, 9.426], [2.897, 9.466, 9.693], [4.008, 9.13, 7.413], [3.605, 4.724, 9.105], [6.119, 5.39, 7.765], [0.86, 5.498, 8.833], [4.578, 10.486, 11.4], [7.544, 1.005, 12.814], [3.455, 10.267, 8.408], [8.044, 3.521, 12.159], [3.339, 9.416, 11.255], [6.698, 5.622, 6.213], [3.082, 10.198, 5.251], [0.466, 0.321, 10.198], [2.336, 0.606, 7.584], [8.426, 10.3, 12.137], [7.866, 4.524, 5.866], [0.997, 1.865, 12.261], [9.377, 0.523, 6.419], [7.292, 7.122, 5.857], [1.704, 3.716, 5.97], [3.676, 7.601, 5.117], [1.979, 0.696, 5.99], [2.066, 9.921, 12.122], [6.119, 7.019, 12.192], [3.804, 6.419, 7.297], [4.608, 0.813, 8.931], [4.195, 3.632, 12.074], [6.415, 1.863, 10.681], [8.884, 2.026, 5.967], [8.414, 7.812, 8.834], [9.402, 3.874, 7.876], [4.685, 5.792, 8.488], [0.396, 0.261, 5.842], [1.572, 3.56, 10.318], [2.719, 3.695, 12.768], [2.661, 4.949, 5.407], [9.754, 5.168, 8.781], [0.123, 4.007, 5.609], [0.093, 4.325, 12.394], [6.907, 2.373, 12.158], [4.427, 5.191, 11.714], [7.8, 7.487, 10.277], [7.172, 8.71, 6.29], [9.11, 4.707, 11.836], [3.988, 2.56, 10.858], [8.358, 9.813, 5.921], [4.127, 9.036, 5.796], [3.829, 6.07, 5.714], [2.122, 2.226, 5.414], [4.797, 6.713, 11.329], [4.914, 1.288, 10.448], [5.762, 9.239, 5.624], [9.716, 8.761, 9.025], [10.387, 5.65, 18.521], [7.432, 3.229, 21.534], [2.117, 4.457, 21.238], [3.873, 9.426, 25.348], [0.372, 5.545, 26.828], [2.12, 1.59, 26.451], [3.865, 8.402, 21.573], [7.368, 4.182, 25.358], [5.613, 5.802, 22.709], [2.121, 6.842, 26.456], [9.111, 5.593, 24.876], [7.373, 7.99, 26.883], [9.109, 0.342, 24.865], [0.371, 7.988, 26.879], [3.874, 9.678, 23.202], [0.371, 4.179, 25.353], [7.642, 9.007, 19.095], [0.38, 9.688, 23.202], [7.322, 1.72, 22.92], [5.624, 8.312, 25.067], [9.761, 6.991, 14.81], [2.12, 5.592, 24.873], [2.123, 7.244, 21.189], [0.378, 8.423, 21.585], [7.368, 2.737, 26.881], [7.37, 9.428, 25.348], [9.117, 3.066, 25.064], [9.124, 5.854, 22.719], [9.12, 8.312, 25.064], [0.37, 9.427, 25.35], [7.365, 0.295, 26.822], [0.356, 4.44, 23.189], [7.369, 8.393, 21.575], [0.376, 6.967, 23.005], [9.116, 1.592, 26.45], [5.619, 3.066, 25.067], [2.115, 0.588, 22.713], [5.622, 5.594, 24.874], [5.198, 4.098, 15.654], [7.23, 2.793, 18.966], [0.343, 3.166, 21.583], [9.115, 4.487, 21.213], [3.872, 0.292, 26.821], [2.122, 3.063, 25.061], [0.371, 2.736, 26.874], [9.114, 0.603, 22.722], [5.618, 0.343, 24.863], [3.871, 7.987, 26.878], [7.365, 6.953, 23.004], [2.121, 8.313, 25.064], [9.136, 9.719, 21.281], [5.622, 6.841, 26.461], [5.618, 9.658, 21.264], [3.76, 3.196, 21.515], [5.619, 1.588, 26.451], [9.928, 0.754, 15.462], [3.858, 4.452, 23.207], [0.363, 0.295, 26.821], [5.617, 0.516, 22.731], [7.403, 4.432, 23.19], [2.131, 5.843, 22.721], [7.36, 9.671, 23.195], [3.883, 6.959, 22.994], [9.137, 2.011, 21.202], [7.368, 5.546, 26.838], [9.12, 6.843, 26.46], [3.868, 2.735, 26.88], [3.871, 4.179, 25.355], [2.118, 0.34, 24.868], [6.756, 8.969, 15.506], [3.871, 5.545, 26.83], [5.639, 7.204, 21.172], [4.281, 6.972, 15.652], [0.358, 1.718, 23.025], [8.124, 5.352, 18.113], [4.756, 2.023, 20.119], [6.094, 1.31, 17.594], [5.764, 9.373, 15.06], [10.214, 3.029, 15.802], [3.357, 6.805, 14.97], [1.181, 1.99, 18.731], [7.301, 3.198, 15.284], [4.774, 9.783, 14.62], [1.888, 1.202, 18.283], [8.364, 9.86, 18.757], [9.491, 8.359, 16.66], [2.657, 2.359, 15.535], [4.762, 8.698, 18.107], [1.818, 7.747, 17.478], [9.253, 5.493, 18.331], [2.408, 4.305, 16.771], [2.127, 9.706, 21.268], [2.035, 1.996, 21.193], [9.621, 7.688, 15.718], [0.452, 8.512, 19.183], [2.437, 6.642, 14.286], [3.913, 1.705, 22.883], [10.065, 1.893, 15.613], [9.119, 7.263, 21.194], [1.134, 8.113, 18.327], [6.622, 2.051, 18.304], [9.049, 0.216, 18.405], [0.447, 2.804, 19.136], [5.619, 4.35, 21.287], [6.248, 3.652, 15.453], [2.541, 3.342, 16.136], [4.278, 8.594, 19.109], [5.864, 1.822, 21.048]]}, "structure_after_r2SCAN": {"cell_angstrom": [10.5, 10.5, 32.0], "elements": "O O Si O O O O Si O O O Si O O O Si O Si Si O O O O O O O Si O Si Si O O O Si O O Si O Si O Si O O O O Si O O Si O Si O O O O Si O O Si O O Si Si O O Si Si O Si Si O O O Hf O Hf O Hf Hf Hf Hf Hf O O O O O Hf O O O O O O O Hf O Hf O Hf O Hf O O Hf O Hf O Hf O O O Hf O O O O Hf O O O O O Hf O Hf Hf O O O Hf O Hf O O O O Hf O Hf O O O O O O O O O C O C C O O O C O O O O C O O O C O O O C O C C O O O C C C O", "tags": "011101100111100111110100110110010101000001100110000011000111101100001101111222121222221211121211222122211122121111222122121211211211111122222121111111111111111111111111111111111111", "positions_angstrom": [[8.967, 6.445, 8.16], [9.983, 10.34, 12.611], [1.357, 3.384, 11.927], [5.047, 6.762, 9.724], [9.405, 0.626, 8.046], [8.625, 6.154, 12.426], [9.201, 4.847, 10.245], [9.169, 3.607, 6.291], [5.308, 5.463, 5.332], [5.544, 3.027, 12.855], [7.907, 8.828, 12.551], [7.675, 7.369, 11.884], [3.745, 7.888, 11.686], [7.286, 8.563, 7.924], [1.901, 3.538, 7.573], [0.789, 0.336, 11.8], [8.426, 10.495, 10.515], [2.022, 4.342, 8.971], [9.636, 10.333, 9.428], [2.906, 9.459, 9.693], [4.008, 9.13, 7.413], [3.604, 4.724, 9.101], [6.119, 5.39, 7.765], [0.86, 5.498, 8.833], [4.581, 10.475, 11.396], [7.549, 1.014, 12.818], [3.455, 10.267, 8.408], [8.034, 3.532, 12.138], [3.345, 9.402, 11.255], [6.698, 5.622, 6.213], [3.082, 10.198, 5.251], [0.472, 0.312, 10.198], [2.336, 0.606, 7.584], [8.432, 10.305, 12.143], [7.866, 4.524, 5.866], [1.034, 1.85, 12.249], [9.377, 0.523, 6.419], [7.292, 7.122, 5.857], [1.704, 3.716, 5.97], [3.676, 7.601, 5.117], [1.979, 0.696, 5.99], [2.066, 9.896, 12.12], [6.14, 6.995, 12.182], [3.804, 6.419, 7.297], [4.608, 0.813, 8.931], [4.198, 3.625, 12.086], [6.411, 1.86, 10.685], [8.884, 2.026, 5.967], [8.414, 7.812, 8.834], [9.402, 3.874, 7.876], [4.685, 5.792, 8.488], [0.396, 0.261, 5.842], [1.582, 3.565, 10.323], [2.721, 3.698, 12.774], [2.661, 4.949, 5.407], [9.754, 5.168, 8.781], [0.123, 4.007, 5.609], [0.091, 4.3, 12.399], [6.908, 2.376, 12.16], [4.435, 5.179, 11.708], [7.824, 7.487, 10.286], [7.172, 8.71, 6.29], [9.117, 4.71, 11.84], [3.988, 2.548, 10.873], [8.358, 9.813, 5.921], [4.127, 9.036, 5.796], [3.829, 6.07, 5.714], [2.122, 2.226, 5.414], [4.809, 6.703, 11.333], [4.913, 1.279, 10.452], [5.762, 9.239, 5.624], [9.714, 8.765, 9.021], [10.331, 6.466, 19.302], [7.539, 3.957, 22.219], [2.226, 5.182, 21.889], [3.98, 10.153, 26.013], [0.478, 6.272, 27.493], [2.227, 2.316, 27.116], [3.966, 9.12, 22.262], [7.475, 4.909, 26.023], [5.71, 6.523, 23.384], [2.228, 7.568, 27.121], [9.218, 6.319, 25.541], [7.48, 8.717, 27.548], [9.216, 1.068, 25.53], [0.478, 8.714, 27.544], [3.975, 10.411, 23.863], [0.477, 4.906, 26.018], [7.578, 9.602, 19.794], [0.474, 10.42, 23.853], [7.433, 2.446, 23.593], [5.73, 9.038, 25.732], [9.272, 7.712, 15.194], [2.226, 6.318, 25.538], [2.22, 7.968, 21.843], [0.472, 9.147, 22.263], [7.475, 3.464, 27.546], [7.477, 10.155, 26.013], [9.224, 3.792, 25.729], [9.231, 6.576, 23.396], [9.227, 9.038, 25.729], [0.476, 10.154, 26.015], [7.472, 1.022, 27.487], [0.472, 5.17, 23.849], [7.464, 9.102, 22.272], [0.479, 7.7, 23.675], [9.223, 2.318, 27.115], [5.726, 3.792, 25.732], [2.22, 1.314, 23.37], [5.729, 6.321, 25.54], [5.449, 4.684, 15.462], [7.346, 3.878, 19.767], [0.455, 3.883, 22.256], [9.227, 5.213, 21.889], [3.979, 1.019, 27.486], [2.229, 3.789, 25.726], [0.478, 3.462, 27.539], [9.217, 1.321, 23.381], [5.725, 1.069, 25.528], [3.978, 8.713, 27.544], [7.468, 7.68, 23.671], [2.228, 9.039, 25.729], [9.223, 10.439, 21.924], [5.729, 7.568, 27.126], [5.719, 10.388, 21.932], [3.87, 3.925, 22.16], [5.725, 2.315, 27.116], [9.856, 0.815, 15.62], [3.956, 5.168, 23.856], [0.469, 1.021, 27.486], [5.728, 1.253, 23.398], [7.511, 5.168, 23.86], [2.229, 6.562, 23.384], [7.468, 10.403, 23.854], [3.972, 7.68, 23.669], [9.25, 2.731, 21.862], [7.474, 6.272, 27.503], [9.226, 7.569, 27.125], [3.974, 3.461, 27.546], [3.978, 4.905, 26.02], [2.224, 1.066, 25.533], [6.901, 9.689, 15.694], [3.977, 6.271, 27.495], [5.725, 7.931, 21.854], [4.448, 7.611, 16.37], [0.466, 2.446, 23.692], [8.004, 6.638, 19.366], [4.915, 2.803, 20.723], [6.018, 2.972, 18.093], [5.923, 9.898, 15.104], [10.366, 2.938, 16.415], [3.459, 7.282, 15.85], [1.046, 2.661, 19.303], [7.39, 3.422, 15.251], [4.945, 10.11, 14.512], [1.532, 1.722, 18.822], [8.148, 10.523, 19.374], [9.422, 8.764, 17.254], [3.238, 2.382, 15.928], [4.681, 10.002, 18.808], [1.93, 8.463, 18.223], [9.169, 6.549, 19.371], [2.741, 4.231, 17.241], [2.223, 10.427, 21.927], [2.135, 2.711, 21.832], [9.347, 8.243, 16.219], [0.47, 9.307, 19.814], [2.472, 6.956, 15.325], [4.022, 2.426, 23.51], [10.11, 1.875, 16.017], [9.222, 7.978, 21.859], [1.207, 8.864, 19.026], [6.616, 3.401, 18.993], [8.669, 0.933, 18.898], [0.528, 3.614, 19.74], [5.729, 5.077, 21.968], [6.416, 4.049, 15.354], [2.992, 3.309, 16.582], [4.311, 9.642, 19.802], [5.987, 2.553, 21.678]]}, "run_times": ["melt and quench of 2 cells with the learned potential PET-MAD, 64 runs (180 atoms): 2,877 to 6,051 s each on 4 vCPUs (AMD EPYC, Intel Xeon).", "r²SCAN relaxation, 117 runs (180 atoms): 285 to 1,718 s each on 16 vCPUs (AMD EPYC, Intel Xeon).", "HSE06 single point, 3 runs (180 atoms): 545 to 676 s each on 16 vCPUs (AMD EPYC).", "r²SCAN relaxation, 4 runs (180 atoms): 902 to 1,943 s each on 16 vCPUs (AMD EPYC, Intel Xeon)."]}